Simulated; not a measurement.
{"formula": "CaB3O3(OH)5·4H2O", "space_group": "P2_1/c", "property": "the elastic constants, and the bulk, shear and Young's moduli", "method": {"name": "small strains, starting from the crystal as relaxed in RPBE", "program": "our DFT code", "run_in": "RPBE", "as_run": ["Our DFT code strained the relaxed crystal, in RPBE."], "by_quantity": ["bulk modulus: RPBE, Hill's mean"], "in_general": "The cell is strained slightly along each independent direction, its atoms are relaxed, and the elastic constants are read from the stresses, in the ground state's own method and magnetic order. The moduli are Hill's means for a dense polycrystal at 0 K. They say how a perfect crystal gives at first, and nothing of when it yields or breaks. Our DFT code, VASP or ABINIT gives the forces and stresses, and our own scripts fit the constants to them. Outside our DFT code they also relax the atoms, and they correct VASP's stress for its cutoff.", "caveats": ["The moduli of chains, molecules or separate atoms can depend strongly on how dispersion forces are treated. In our tests on seven such crystals, rVV10 multiplied r²SCAN's bulk modulus by 1.0 to 2.1, most in a noble gas and least in those with hydrogen bonds."]}, "notes": ["Our DFT code strained the relaxed crystal, in RPBE.", "The moduli of chains, molecules or separate atoms can depend strongly on how dispersion forces are treated. In our tests on seven such crystals, rVV10 multiplied r²SCAN's bulk modulus by 1.0 to 2.1, most in a noble gas and least in those with hydrogen bonds."], "values": {"bulk_modulus_in_GPa": 12, "shear_modulus_in_GPa": 10, "Young's_modulus_in_GPa": 23}, "structure": {"cell": {"a": 8.609, "b": 12.845, "c": 11.031, "beta": 112.59}, "sites": [["Ca", "4e", 0.1664, 0.1237, 0.0358], ["H", "4e", 0.0136, 0.7037, 0.7618], ["H", "4e", 0.157, 0.7507, -0.0049], ["H", "4e", 0.2062, -0.0319, 0.4337], ["H", "4e", 0.1911, 0.1353, 0.5933], ["H", "4e", 0.2995, 0.0782, 0.3164], ["H", "4e", 0.3056, 0.6068, 0.616], ["H", "4e", 0.3295, 0.6221, 0.8225], ["H", "4e", 0.3691, 0.1764, 0.6072], ["H", "4e", 0.3119, 0.1231, 0.8413], ["H", "4e", 0.3489, 0.741, 0.8059], ["H", "4e", 0.3534, 0.1961, 0.3273], ["H", "4e", 0.4055, 0.6065, 0.1617], ["H", "4e", 0.5077, 0.6157, 0.5506], ["B", "4e", 0.0124, 0.5417, 0.7491], ["B", "4e", 0.1634, 0.6034, 0.4131], ["B", "4e", 0.211, 0.5598, 0.2085], ["O", "4e", -0.0132, 0.6497, 0.6949], ["O", "4e", 0.0271, 0.5252, 0.3681], ["O", "4e", 0.1014, 0.0231, 0.6793], ["O", "4e", 0.0802, 0.7007, 0.4338], ["O", "4e", 0.1918, 0.5253, 0.8417], ["O", "4e", 0.2475, 0.1916, 0.5664], ["O", "4e", 0.243, 0.6226, 0.3164], ["O", "4e", 0.2924, 0.5762, 0.1218], ["O", "4e", 0.2983, 0.5655, 0.5394], ["O", "4e", 0.3538, 0.132, 0.2796], ["O", "4e", 0.3819, 0.1503, 0.9274], ["O", "4e", 0.3989, 0.6738, 0.7988]], "relaxed_in": "RPBE", "starting_structure": "one from the Crystallography Open Database (Clark, Acta Crystallographica, 1959, doi:10.1107/S0365110X59000457), to which we added H by geometry"}, "notes_on_the_results": {"notes": ["Elastic constants in GPa (atoms relaxed under strains of about 1%, x along a and y in the plane of a and b): C₁₁ = 35.8, C₁₂ = 3.9, C₁₃ = 6.1, C₂₂ = 20.0, C₂₃ = 3.2, C₃₃ = 29.0, C₄₄ = 8.0, C₅₅ = 9.2, C₆₆ = 10.1, C₁₅ = 0.5, C₂₅ = −1.7, C₃₅ = −4.9, C₄₆ = −0.4.", "A polycrystal, by Hill's mean: bulk modulus 11.7 GPa, shear modulus 9.8 GPa, Young's modulus 23.0 GPa, Poisson's ratio 0.17."]}, "run_times": {"this_calculation": ["Our DFT code, RPBE relaxation in a fixed cell for the elastic constants, 9 runs (116 atoms, 20 k-points): from 27 s (1 step) to 1.9 min (7 steps) on 16 vCPUs, summing to 11 min."]}}